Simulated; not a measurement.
{"formula": "Y2Zn3Ge", "space_group": "Pmm2", "property": "optical response and colour of a metal", "method": {"name": "r²SCAN", "program": "dft", "known_error": "In our tests on 21 metals, its reflectance near 633 nm missed the measured one by 4 percentage points in the median, but by 19 to 28 in copper, TiN and AuAl₂, and in an earlier test by 38 in VN."}, "notes": ["The spectrum is that of independent particles, without local fields or spin–orbit coupling. The free electrons' damping isn't calculated, but taken as 0.1 eV. The transitions between bands are smeared by 0.1 eV, and their lifetimes, which would smooth peaks and dips, are left out.", "A reflectance is a flat surface's at normal incidence, and the colour is that of its mirror reflection in daylight. They and ε are means over polarisations. The film is free-standing and has that mean ε, and the sunlight is AM1.5G. The sphere is far smaller than the wavelength, and a value for a range is a mean over photon energy. The dip is the lowest clear local minimum from 390 to 750 nm, and its place is only rough.", "The lowest plasmon is taken as the first energy at which ε₁ rises through zero with an ε₂ under 2, or under 5 if that zero is sharp. The strongest peak of energy loss can lie far higher. Over 8 eV ε₁ often grazes zero, so the plasmon can be many eV wide, and another zero could have counted. Its energy hasn't been tested against measurement."], "structure": {"cell": {"a": 3.923, "b": 4.201, "c": 7.394}, "sites": [["Y", "1a", 0, 0, 0], ["Y", "1b", 0, 0.5, 0.478], ["Zn", "1c", 0.5, 0, 0.3273], ["Zn", "1c", 0.5, 0, 0.6569], ["Zn", "1d", 0.5, 0.5, 0.8175], ["Ge", "1d", 0.5, 0.5, 0.1506]], "relaxed_in": "r²SCAN", "starting_structure": "a calculated one, made by putting other elements into a structure from the Materials Project or the Crystallography Open Database and relaxing it with the learned potential PET-OMat"}, "values": {"unscreened_plasma_energy_of_free_electrons_eV": 4.29, "least_unscreened_plasma_energy_over_polarisations_eV": 3.58, "polarisation_of_plasmon_and_onset": "along a", "lowest_plasmon_eV": 13.8, "interband_onset_eV": null, "reflectance_percent": {"450 nm": 32, "550 nm": 41, "633 nm": 50, "650 nm": 50}, "permittivity_at_633_nm": {"ε1": -2.7, "ε2": 11}, "dip_in_reflectance": {"wavelength_nm": 430, "reflectance_percent": 32}, "interband_ε2": {"0.5 eV": 61, "0.75 eV": 37, "1 eV": 21, "1.25 eV": 20, "1.5 eV": 17, "2 eV": 11, "3 eV": 8.2, "5 eV": 10}, "plasmonic_quality_−ε1/ε2_at_633_nm": 0.24, "colour_CIELAB": {"L*": 71, "a*": 5, "b*": 12, "C*": 14}, "sunlight_absorbed_by_an_opaque_piece_percent": 45, "daylight_through_a_10_nm_film_percent": 45, "width_of_hyperbolic_range_eV": 0.0, "absorption_of_a_small_sphere_in_water_um2_per_um3": {"400 to 700 nm": 22, "700 to 1350 nm": 8.1}, "mean_interband_ε2_from_800_to_2500_nm": 29}, "ground_state": {"method": "r²SCAN", "program": "dft", "energy_above_hull_meV_per_atom": 37, "magnetic_order": "none"}, "notes_on_the_results": {"notes": ["The free electrons' plasma energy is 4.29 eV (4.8 along a, 4.4 along b and 3.6 along c). The plasmon is given for light polarised along a, where the crystal conducts best. That polarisation's ε₁ first rises through zero at 1.80 eV, but with an ε₂ of 7.9 that is too damped to count as a plasmon. The lowest zero that is sharp, or has little loss, is the plasmon at 13.80 eV.", "Up to 8 eV, the mean ε₂ of the transitions between bands has a local peak of 13 at 3.8 eV. For light polarised along a, the ε₂ of the transitions between bands is already over 1 at 0.3 eV, the lowest energy that is looked at, so no onset is given. A clear window, in which it stays under 1 just above the plasmon, is looked for only where the plasmon lies under 5 eV.", "At 633 nm, by axis, ε is 1.0 + 11i along a, −4.6 + 13i along b and −4.5 + 9.4i along c. Depending on the polarisation, it reflects 41% along a, 55% along b and 54% along c, a contrast of 14 points.", "Between 0.5 and 5 eV, a small sphere of it in water absorbs with its most prominent peak at 2.28 eV, where its cross-section for each volume is 26 μm² per μm³ and ε is −2.3 + 8.2i for the polarisation that absorbs most. By 5 eV that cross-section has risen further, to 51. The sphere's plasmon needs ε₁ near −3.5 and a small ε₂.", "From 1.80 eV to 2.48 eV, ε₁ is negative for one polarisation and positive for another, and that is the widest of several such stretches. But to count as hyperbolic it has to be larger in size than ε₂ in both, and no such range is 0.05 eV wide. Within that stretch it comes nearest at 2.35 eV, where ε is 0.59 + 8.5i along a, −1.4 + 7.9i along b and 1.3 + 7.0i along c.", "The remaining notes are on the crystal's structure and ground state.", "Another structure of this formula, one from Alexandria in space group Fmmm, lies 17 meV per atom below the crystal."]}, "run_times": {"this_property": ["r²SCAN single point with independent-particle optics (6 atoms, 500 k-points, 84 bands, k·p interpolation between the k-points): 77 s on 4 vCPUs (AMD EPYC)."]}}